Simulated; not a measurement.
{"formula": "Ni3CuAl4", "space_group": "P4/mmm", "property": "electric field gradients and quadrupole couplings", "method": {"name": "r²SCAN", "program": "our DFT code", "known_error": "In our tests on 74 crystals, 83 quadrupole couplings of various elements lay typically 10% from the measured ones, and within 25% four times in five, though small ones can be far off."}, "notes": ["The gradients are for atoms at rest. Vzz is the tensor's principal value of largest size. A coupling is the size of eQVzz/h, for the isotope's tabulated quadrupole moment Q (Stone, IAEA, INDC(NDS)-0833, 2021). A site's number counts its element's sites in the structure's order."], "caution": "Some of these results are doubtful; see the notes after them.", "structure": {"cell": {"a": 2.883, "c": 11.552}, "sites": [["Ni", "1a", 0, 0, 0], ["Ni", "2g", 0, 0, 0.2466], ["Cu", "1b", 0, 0, 0.5], ["Al", "2h", 0.5, 0.5, 0.1225], ["Al", "2h", 0.5, 0.5, 0.3665]], "relaxed_in": "r²SCAN", "starting_structure": "a calculated one from the Alexandria database"}, "values": {"sites": {"Ni1": {"Vzz_1e21_V_per_m2": 0.04}, "Ni2": {"Vzz_1e21_V_per_m2": 0.44, "asymmetry": 0.0, "isotope": "61Ni", "quadrupole_coupling_size_MHz": 1.72, "highest_NQR_line_MHz": 0.858}, "Cu": {"Vzz_1e21_V_per_m2": -0.42, "asymmetry": 0.0, "Vzz_axis": "along c", "isotope": "63Cu", "quadrupole_coupling_size_MHz": 2.25, "highest_NQR_line_MHz": 1.12}, "Al1": {"Vzz_1e21_V_per_m2": 0.06, "asymmetry": 0.0, "isotope": "27Al", "quadrupole_coupling_size_MHz": 0.205, "highest_NQR_line_MHz": 0.061}, "Al2": {"Vzz_1e21_V_per_m2": 0.13, "asymmetry": 0.0, "isotope": "27Al", "quadrupole_coupling_size_MHz": 0.466, "highest_NQR_line_MHz": 0.14}}}, "ground_state": {"method": "r²SCAN", "program": "our DFT code", "energy_above_hull_meV_per_atom": 11, "magnetic_order": "none"}, "notes_on_the_results": {"notes": ["By Löwdin's projections, Cu's d orbitals hold 9.71 electrons, and dxy + dx²−y² − (dxz + dyz)/2 − dz² is 0.00, with z along the axis of Vzz. These counts move charge from anions to cations, so they compare only between sites with like neighbours, and to about 0.03 electron. A positive imbalance makes Vzz more positive, but uneven p orbitals, which aren't counted, often outweigh it.", "The gradient at Ni1 and Ni2 is less sure than the known error says. In our repeats of gradients over 0.3 × 10²¹ V/m² that passed our other checks, our DFT code's and VASP's sizes differed by over a quarter at 17 of 48 sites of Ni and 12 of 44 of Ir, against 4% of all others.", "At Ni1, Ni2, Al1 and Al2, a coarser mesh of k-points may change the gradient by up to a quarter, or by 0.04 × 10²¹ V/m² where it is small.", "At Ni1 the asymmetry comes out as 0.00, and 61Ni's coupling and highest NQR line as 0.156 and 0.078 MHz. Only Vzz is given as a value, and it shows only that the gradient is near zero, since in a metal so small a one may be mostly the k-mesh's noise."]}, "run_times": {"this_property": ["Our DFT code, r²SCAN single point with electric field gradients (8 atoms, 3,920 k-points): 14 s on 16 vCPUs (AMD EPYC).", "Our DFT code, r²SCAN single point with electric field gradients (8 atoms, 1,936 k-points): 25 s on 4 vCPUs (AMD EPYC).", "Our DFT code, r²SCAN single point (8 atoms, 864 k-points): 18 s on 4 vCPUs (AMD EPYC).", "Together these used 6.6 vCPU-minutes."]}}